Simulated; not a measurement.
{"formula": "Y2MnFeSi2", "space_group": "P-4m2", "property": "plasma frequency and Fermi velocity", "method": {"name": "r²SCAN", "program": "The DFT code and BoltzTraP2 26.3.1", "known_error": "In our tests on 28 metals, its plasma frequencies missed the measured ones by 13% in the median and were mostly too high, most of all in the magnets Fe and FeSn, at 1.7 and 2.6 times the measured."}, "notes": ["BoltzTraP2 interpolated the bands from 710 irreducible k-points. The sums over the Fermi surface are at 300 K, without spin–orbit coupling, averaged over magnetic domains. The plasma frequency is Drude's, unscreened. All electrons are taken to have one mean free path λ, which isn't calculated. Correlations that make electrons heavier are left out.", "These are the figures of the magnetic order that is given, and can change much with that order.", "The remaining notes are on the crystal's structure and ground state.", "r²SCAN puts the magnetic metals Cr, Fe and Co too low in energy beside many of their compounds, so one that has been made can seem unstable, most of all where that element is among its competing phases.", "r²SCAN can give a metal moments that are too large, or that the real one lacks, and can choose the wrong order."], "caution": "The crystal's structure or ground state is in some doubt; see the notes after the results.", "structure": {"cell": {"a": 3.989, "c": 7.05}, "sites": [["Y", "2g", 0, 0.5, 0.3352], ["Mn", "1a", 0, 0, 0], ["Fe", "1b", 0.5, 0.5, 0], ["Si", "2g", 0, 0.5, 0.7854]], "relaxed_in": "r²SCAN", "starting_structure": "a calculated one from the Open Quantum Materials Database"}, "values": {"plasma_frequency_eV": 1.79, "rms_fermi_velocity_1e5_m_per_s": 1.98, "resistivity_times_mean_free_path_1e-16_ohm_m2": 33.2, "lowest_plasma_frequency_eV": 1.76, "highest_plasma_frequency_eV": 1.86, "resistivity_times_mean_free_path_along_best_axis_1e-16_ohm_m2": 31.8, "resistivity_times_mean_free_path_along_worst_axis_1e-16_ohm_m2": 33.9}, "ground_state": {"method": "r²SCAN", "program": "dft", "energy_above_hull_meV_per_atom": 58, "magnetic_order": "antiferromagnetic", "kind_of_order_is_decided_in_this_method": false}, "notes_on_the_results": {"notes": ["The plasma frequency is 1.76 eV in the ab plane and 1.86 along c, with a root mean square of 1.79. On their own k-mesh, these sums have 0.59 states per eV and atom at the Fermi level.", "The resistivity times λ is 33.9 × 10⁻¹⁶ Ω m² in the ab plane and 31.8 along c, with a harmonic mean of 33.2.", "The remaining notes are on the crystal's structure and ground state.", "The magnetic order is undecided, since the lowest states are too close to rank with confidence.", "In its magnetic order, a distortion strains the crystal by up to 0.9% and shifts atoms by up to 0.02 Å, which is averaged out in the structure that is given."]}, "run_times": {"this_property": ["r²SCAN single point with band energies, 6 runs (12 atoms, 432 k-points, spin-polarised): from 49 s (bands at 256 k-points) to 83 s (bands at 320 k-points) on 16 vCPUs (AMD EPYC), summing to 6.7 min.", "BoltzTraP2, band interpolation and Boltzmann transport, 3 runs (12 atoms, 14 bands): from 3 s (104 irreducible k-points) to 5 s (710 irreducible k-points) on 4 vCPUs (AMD EPYC), summing to 11 s.", "Together these used 1.8 vCPU-hours."]}}